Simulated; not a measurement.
{"formula": "Nb5N6", "space_group": "P6_3/mcm", "property": "barrier to an atom's migration", "of": {"atom": "N", "mechanism": "vacancy", "path": "the easiest that leads in all three directions"}, "method": {"name": "r²SCAN in a supercell, on paths from nudged elastic bands in the learned potential PET-MAD", "program": "The DFT code, with UPET 0.3.1 and ASE 3.30 for the paths"}, "notes": ["The barrier is the least energy, above the lowest form of one isolated vacancy, at which the hops that were found join into one network in three directions. The energy to make the vacancy, its binding to other defects, and zero-point motion are left out.", "The supercell has 66 atoms and repeats every 9.0 Å, with the crystal's lattice held. The vacancy is neutral, since the crystal is a metal.", "The potential's own figures and the size corrections come from structures that the learned potential PET-MAD relaxed and DFT didn't. The potential was trained on r²SCAN.", "Each energy has its own size correction, for the strain between the defect and its periodic copies, which the potential finds in a cell of 198 atoms.", "The search follows a limited number of forms and hops, and can miss a lower path.", "Fixed settings of the search for hops, unless a run says otherwise: BFGS relaxes the defect's forms to 0.015 eV/Å or for 150 steps, whichever comes first. Each hop is first relaxed halfway along, in up to 5 of the roomiest ways past the atoms in between. Only hops that may bear on a barrier, and a few more, get a band, by one of those ways. Another way gets one only if its middle lies below that band's top, so a lower way can be missed. A band starts with 5 to 9 images between its ends, and has springs of 1 eV/Å² and the improved tangent. FIRE moves it to 0.3 eV/Å or for 25 steps, and then, with its top image climbing and looser limits for the others, to 0.04 eV/Å or for 80 steps. A band that passes a resting place is split there. A top image that hasn't settled is then moved on its own, by BFGS. A hop is given up if its ends relax to other places, if over 0.12 eV/Å is left on its top image, or if an atom jumps over 2.2 Å between images. In a larger cell BFGS relaxes each form and saddle to 0.01 eV/Å or for 110 steps, with a saddle kept from moving along its band. Any band still running 120 minutes into the search is stopped, and so is any relaxation at 180 minutes.", "Fixed settings of DFT's correction of a hop: it takes up to 10 quasi-Newton steps, which start from the potential's force constants and move no atom over 0.2 Å. They end once the next is predicted to change the energy by under 0.02 eV, or 0.06 after the last that is allowed, and that change is added. A saddle whose first forces reach 0.15 eV/Å (rms) is also tested by a step off it, if any step is left."], "caution": "Some of these results are doubtful; see the notes after them.", "values": {"barrier_in_all_three_directions_eV": 4.16, "hops_calculated_in_DFT": [{"between": "two N sites", "length_Å": 3.1, "direction": "in the ac plane", "saddle_above_the_lowest_form_eV": 2.44}, {"between": "two N sites", "length_Å": 3.03, "direction": "in the bc plane", "saddle_above_the_lowest_form_eV": 3.44}, {"between": "two N sites", "length_Å": 2.66, "direction": "along c", "saddle_above_the_lowest_form_eV": 4.16}], "neighbours_of_the_moving_atom": {"at_the_limiting_saddle": "3 Nb at 1.90 to 1.97 Å", "nearest_other_atom_there": "Nb at 3.10 Å", "nearest_Nb_there_had_they_not_moved": "1.67 to 1.87 Å", "nearest_Nb_when_it_is_on_its_lattice_site": "5 at 2.14 to 2.19 Å"}, "size_correction_in_the_barrier_eV": -0.13, "by_the_learned_potential_alone": {"barrier_in_all_three_directions_eV": 3.27, "energies_along_the_limiting_hop_without_size_correction_eV": [0.01, 0.91, 2.65, 3.4, 2.42, 0.77, 0.01], "limiting_hop_bows_by_Å": 0.0}}, "structure": {"cell": {"a": 5.21, "c": 10.405}, "sites": [["Nb", "4d", "1/3", "2/3", 0], ["Nb", "6g", 0.3244, 0, 0.25], ["N", "12k", 0.3414, 0, 0.6221]], "relaxed_in": "r²SCAN", "starting_structure": "a measured one from the Crystallography Open Database"}, "ground_state": {"method": "r²SCAN", "program": "dft", "energy_above_hull_meV_per_atom": 0, "magnetic_order": "none"}, "notes_on_the_results": {"notes": ["On the potential's vacancy and saddle, r²SCAN found forces of 0.24 eV/Å (rms). Relaxing them in r²SCAN moved atoms by up to 0.14 Å. That took 2 steps for the vacancy and 3 steps for the saddle.", "Of 9 candidate hops, the potential has a finished band for 5. With no correction for the cell's size, it has the limiting hop's top at 3.40 eV. The lowest hops that this calculation left to the potential are one of 2.97 Å along ⟨1 −1 0⟩, with its top at 3.21 eV; one of 3.08 Å along ⟨1 −1 0⟩, at 3.23 eV.", "The easiest path, which crosses the crystal in the ab plane, takes 3.44 eV, by a calculation that rests partly on structures which only the potential relaxed.", "The potential's own barrier is rough, as any over 3 eV is, since a potential learns few cells that are so squeezed.", "In the supercell the potential has 3.22 eV for the saddle that limits its own easiest path, and on the same structures, with no atom moved, a second potential, PET-OMat, has 3.37 eV."]}, "run_times": {"this_property": ["The learned potential PET-MAD, relaxations and nudged elastic bands for a vacancy's hops, then single points of the smaller cell in PET-OMat (65 atoms, at least 5 paths, minima and saddles relaxed again with 197 atoms): 4.5 min on 16 vCPUs (Intel Xeon).", "The learned potential PET-MAD, finite-difference Hessian to precondition DFT's steps, 4 runs (65 atoms): 50 to 56 s each on 4 vCPUs (AMD EPYC), summing to 3.5 min.", "r²SCAN single point, 16 runs (65 atoms, 100 k-points): 55 s to 2.9 min each on 16 vCPUs (AMD EPYC), summing to 26 min.", "Together these used 8.3 vCPU-hours."]}}